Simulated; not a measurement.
{"formula": "RbCu2VS4", "space_group": "Ama2", "property": "point defect", "of": {"defect": "Ba on Rb's site"}, "method": {"name": "r²SCAN supercell at one k-point, searched from several starting structures in PBEsol, corrected for its size, and set against HSE06's band edges", "program": "VASP 6.6.1, with our DFT code for the band edges and the permittivity, and pydefect 0.10.1 for the correction"}, "notes": ["Charges from +1 to −1 were calculated, in a supercell of 64 atoms whose images lie 12.1 Å apart. There, at one mean-value k-point, away from Γ, VASP relaxed ten defect structures with PBEsol, and then, with r²SCAN, the best at each charge that the defect held. A relaxation stops, often at its first step in the second functional, once it is predicted to gain under 4 meV more in the first or 8 meV in the second, and that gain is counted. One that runs out of steps may have up to 50 meV left. The size correction (after Kumagai and Oba) uses a static permittivity of 7.5 to 8.7 by axis.", "Only the nearest neighbours are listed, so longer bonds may be left out.", "The remaining notes are on the crystal's structure and ground state.", "r²SCAN puts Cu's and Ag's filled d levels too high, so such a compound's gap is typically 0.6 to 1.1 eV too narrow, and can close."], "caution": "Some of these results are doubtful; see the notes after them.", "values": {"host_band_gap_eV": 2.15, "stable_charges": [1, 0], "further_charges_may_be_stable": true, "transition_levels": [{"charges": "+1/0", "above_valence_band_eV": 1.51, "below_conduction_band_eV": 0.63}], "formation_energy_with_fermi_level_at_valence_band_top_eV": {"+1": -1.01, "0": 0.5}, "formation_energy_with_fermi_level_in_mid_gap_eV": 0.06, "growth_for_these_energies": {"favours_the_defect": "most", "chemical_potentials_from_elements_at_0_K_eV": {"Ba": -3.84, "Rb": -2.15}, "in_equilibrium_with": ["elemental Cu", "solid Cu₃VS₄ from the Materials Project", "solid BaS from the Materials Project", "solid V₃S₄ from the Materials Project"]}, "unpaired_electrons": {"+1": 0, "0": 1}, "capture_of_a_carrier": {"charge_before": 0, "captures": "hole", "zero_phonon_line_eV": 1.51, "relaxation_energy_eV": 0.14, "mean_phonon_energy_meV": null, "huang_rhys_factor": null, "classical_barrier_to_nonradiative_capture_eV": null, "emission_peak_if_radiative_eV": 1.37, "emission_width_at_300_K_eV": 0.2}}, "structure": {"cell": {"a": 7.404, "b": 18.397, "c": 5.391}, "sites": [["Rb", "4b", 0.25, 0.1826, 0], ["Cu", "4a", 0, 0, 0.2629], ["Cu", "4b", 0.25, 0.396, 0.2464], ["V", "4b", 0.25, 0.3934, 0.7468], ["S", "4b", 0.25, 0.2991, 0.5096], ["S", "4b", 0.25, 0.4927, 0.5137], ["S", "8c", 0.0095, 0.3942, 0.9814]], "relaxed_in": "r²SCAN", "starting_structure": "a measured one from the Crystallography Open Database"}, "ground_state": {"method": "r²SCAN", "program": "our DFT code", "energy_above_hull_meV_per_atom": 0, "magnetic_order": "none"}, "notes_on_the_results": {"notes": ["Aligned by the mean electrostatic potential, HSE06's valence-band top lies 0.53 eV below r²SCAN's, and its conduction-band bottom 0.34 eV above r²SCAN's, whose gap is 1.28 eV with the supercell's settings. Unless it is said below, a deep level stays put while those edges move, so its depth changes by that edge's shift.", "At a charge of +1, it has 9 S at 3.36 to 3.72 Å, 3 Cu at 4.03 to 4.15 Å and 3 V at 4.05 to 4.22 Å, where Rb had 9 S at 3.40 to 3.72 Å, 3 Cu at 4.09 to 4.14 Å and 3 V at 4.11 to 4.17 Å. At a charge of 0, with one unpaired electron and 64% of the atoms' spin on two V, it has 9 S at 3.34 to 3.76 Å, 3 Cu at 4.00 to 4.13 Å and 3 V at 4.00 to 4.22 Å, where Rb had 9 S at 3.40 to 3.72 Å, 3 Cu at 4.09 to 4.14 Å and 3 V at 4.11 to 4.17 Å.", "At a charge of 0 the defect can capture a hole from the valence-band top, which frees 1.51 eV. The atoms then move, by 1.3 amu^½ Å in mass-weighted distance, and give 0.14 eV to phonons, so the emission peaks at 1.37 eV. Of that relaxation, 0.08 eV is the correction for the cell's size, mostly for the ions' polarisation beyond it. The motion and its forces are only those within the cell. They relax too little within the cell for the phonons' energy to be told from noise, but by a classical estimate the band is 0.20 eV wide at half its height at 300 K. As it came, that energy is 40 meV, for a Huang–Rhys factor of 3.5, which is only for information. The two states' parabolas cross 3.4 eV up, which is the classical barrier to capture without light. Any error in HSE06's gap passes into these energies. With so little relaxation the barrier can't be told from noise either. In our tests in GaN, this method's emission peaks were 0.15 to 0.9 eV too low.", "At a charge of −1 the extra electrons spread widely from each of the search's usual starting structures that settled in PBEsol, whose conduction band lies too low. So four distorted starting structures were relaxed again at a k-point where that band lies 0.07 eV higher. None gave a settled structure with those electrons localised in the gap. A DX centre isn't ruled out.", "With the Fermi level less than 1.01 eV above the valence-band top its energy is below zero, so it would form until it had pushed the Fermi level back."], "on_the_method": {"known_error": "Twenty donors' levels were 0.15 eV from measured ones on average, but the seven deeper than 0.1 eV were 0.4 off and the worst 1.4; formation energies were 0.5 eV off for Schottky and Frenkel pairs, nearly all in halides, and a like calculation of neutral oxygen vacancies was 0.8 eV off."}}, "run_times": {"this_property": ["Our DFT code, r²SCAN single point (16 atoms, 36 k-points): 36 s on 4 vCPUs (Intel Xeon Platinum 8259CL).", "Our DFT code, HSE06 single point with band energies (16 atoms, 48 k-points, bands at 1 k-point): 4.1 min on 16 vCPUs (AMD EPYC).", "Our DFT code, r²SCAN single point with band energies (16 atoms, 48 k-points, bands at 4 k-points): 18 s on 4 vCPUs (AMD EPYC).", "Our DFT code, r²SCAN DFPT Γ-point phonons, permittivity and Born charges with their ground state (16 atoms, 72 k-points, further k-points of its own for the field's response): 4.0 min on 4 vCPUs (AMD EPYC 9R45).", "pydefect, finite-size charge corrections, 16 runs: 2 to 5 s each on 4 vCPUs (AMD EPYC), summing to 46 s.", "Its runs, timed or not, include those on the perfect crystal, and any on an element, but not those behind its hull of competing phases."]}}